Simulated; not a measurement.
{"formula": "W3MoTe2Se6", "space_group": "P-6m2", "property": "phonon spectrum", "method": {"name": "harmonic phonons by finite displacements in r²SCAN+rVV10", "program": "The DFT code for the forces and phonopy 4.13 for the interpolation, with our own scripts for the force constants and sums", "known_error": "In our tests of r²SCAN on insulators without moments, the highest optical frequency at Γ, without any longitudinal shift, was typically 1.3% from the measured one (91 crystals) and the entropy at 298 K 1.2% (62), with nine in ten within about 6 and 4%, but one soft polar mode was 30% too low."}, "notes": ["The force constants are from frozen waves at 4 distinct wavevectors, on a superlattice that is at least 6 Å across.", "The LO–TO splitting is from Born charges and ε∞ found by perturbation theory with r²SCAN.", "The optical frequencies at Γ are without the shift of the longitudinal modes.", "The sums over the modes are given whether or not the crystal survives to each temperature, and leave out anharmonicity and thermal expansion.", "An instability between the calculated wavevectors could be missed, as could a weak one to a uniform strain.", "The Debye temperature is that of a Debye spectrum with the same mean frequency, and can lie far from the usual one, which rests on the sound waves.", "The dispersion's lines are in the reciprocal axes of the conventional cell, and run from Γ up to the wave that doubles the primitive cell. A point with * is interpolated, which is least sure for the lowest branches, and can make a real mode imaginary. At ζ = 0 the longitudinal modes have their shift for that direction. On a superlattice under 10 Å across, a low mode with * can be off by half or more, as one was in our test of HfVGe.", "The values leave out spin–orbit coupling.", "The remaining notes are on the crystal's structure and ground state.", "The ground state's two gaps alone don't show whether spin–orbit coupling has inverted the bands.", "Without spin–orbit coupling, a narrow gap in r²SCAN+rVV10 of a compound of Sb, Te, Hg or Tl can be too wide as well as too narrow.", "With spin–orbit coupling a gap in r²SCAN+rVV10 is usually too narrow, unless the bands are inverted, so it needn't be nearer the real one than the gap without."], "caution": "Some of these results are doubtful; see the notes after them.", "values": {"has_imaginary_modes": null, "highest_frequency_cm-1": 350, "optical_frequencies_at_gamma_cm-1": [16, 16, 16, 16, 23, 23, 26, 26, 39, 124, 124, 166, 166, 173, 173, 173, 173, 184, 201, 201, 243, 243, 243, 243, 244, 251, 251, 253, 281, 281, 303, 303, 349], "highest_longitudinal_frequency_at_gamma_cm-1": 350, "frequencies_at_zone_boundary_cm-1": {"A": [8, 8, 9, 9, 13, 15, 20, 20, 22, 22, 32, 38, 124, 124, 166, 166, 173, 173, 173, 173, 184, 201, 201, 243, 243, 243, 243, 244, 251, 251, 253, 281, 281, 303, 303, 350], "M": [74, 83, 96, 96, 107, 117, 119, 121, 128, 128, 132, 146, 163, 169, 180, 189, 189, 191, 199, 203, 208, 209, 216, 216, 224, 224, 228, 235, 235, 251, 251, 261, 261, 274, 287, 288], "L": [74, 83, 96, 96, 107, 118, 119, 121, 128, 128, 132, 146, 163, 169, 180, 189, 189, 191, 199, 203, 208, 209, 216, 216, 224, 224, 228, 235, 235, 251, 251, 261, 261, 274, 287, 288]}, "dispersion_cm-1": {"(ζ, 0, 0)": {"ζ = 0": [0, 0, 0, 16, 16, 16, 16, 23, 23, 26, 26, 39, 124, 124, 166, 166, 173, 173, 173, 173, 184, 201, 203, 243, 243, 243, 244, 244, 251, 251, 253, 281, 282, 303, 303, 349], "ζ = 1/4*": [59, 67, 67, 73, 73, 74, 75, 79, 80, 97, 98, 117, 136, 160, 171, 173, 181, 181, 190, 197, 197, 202, 219, 223, 224, 224, 237, 239, 239, 263, 263, 277, 277, 278, 291, 320], "ζ = 1/2": [74, 83, 96, 96, 107, 117, 119, 121, 128, 128, 132, 146, 163, 169, 180, 189, 189, 191, 199, 203, 208, 209, 216, 216, 224, 224, 228, 235, 235, 251, 251, 261, 261, 274, 287, 288]}, "(ζ, ζ, 0)": {"ζ = 0": [0, 0, 0, 16, 16, 16, 16, 23, 23, 26, 26, 39, 124, 124, 166, 166, 173, 173, 173, 173, 184, 201, 203, 243, 243, 243, 244, 244, 251, 251, 253, 281, 282, 303, 303, 349], "ζ = 1/3*": [70, 113, 121, 124, 124, 126, 126, 134, 134, 137, 155, 158, 159, 171, 174, 192, 194, 197, 201, 201, 204, 204, 207, 207, 207, 219, 223, 237, 237, 245, 245, 262, 262, 270, 281, 288], "ζ = 1/2": [74, 83, 96, 96, 107, 117, 119, 121, 128, 128, 132, 146, 163, 169, 180, 189, 189, 191, 199, 203, 208, 209, 216, 216, 224, 224, 228, 235, 235, 251, 251, 261, 261, 274, 287, 288]}, "(0, 0, ζ)": {"ζ = 0": [0, 0, 0, 16, 16, 16, 16, 23, 23, 26, 26, 39, 124, 124, 166, 166, 173, 173, 173, 173, 184, 201, 201, 243, 243, 243, 243, 244, 251, 251, 253, 281, 281, 303, 303, 350], "ζ = 1/4*": [4, 4, 7, 12, 12, 18, 18, 21, 22, 22, 31, 38, 124, 124, 166, 166, 173, 173, 173, 173, 184, 201, 201, 243, 243, 243, 243, 244, 251, 251, 253, 281, 281, 303, 303, 350], "ζ = 1/2": [8, 8, 9, 9, 13, 15, 20, 20, 22, 22, 32, 38, 124, 124, 166, 166, 173, 173, 173, 173, 184, 201, 201, 243, 243, 243, 243, 244, 251, 251, 253, 281, 281, 303, 303, 350]}}, "density_of_states": {"bin_width_cm-1": 20, "percent_of_modes": [0, 1, 3, 6, 7, 9, 7, 4, 8, 10, 14, 11, 5, 9, 6, 1, 0, 0]}, "mean_frequency_cm-1": 181, "mean_frequency_by_element_cm-1": {"W": 159, "Mo": 226, "Te": 153, "Se": 193}, "debye_temperature_of_the_mean_frequency_K": 346, "widest_gap_cm-1": 0, "zero_point_energy_meV_per_atom": 33.6, "vibrational_free_energy_meV_per_atom": {"50 K": 33, "100 K": 30, "200 K": 12, "298 K": -16, "600 K": -144, "1000 K": -374}, "vibrational_entropy_J_per_K_mol_atoms": {"50 K": 3.0, "100 K": 10.1, "200 K": 22.8, "298 K": 31.8, "600 K": 48.6, "1000 K": 61.2}, "isochoric_heat_capacity_J_per_K_mol_atoms": {"50 K": 6.1, "100 K": 14.7, "200 K": 21.4, "298 K": 23.2, "600 K": 24.5, "1000 K": 24.8}, "isochoric_specific_heat_at_298_K_J_per_g_K": 0.203, "mean_on_site_force_constant_N_per_m": {"W": 336, "Mo": 332, "Te": 197, "Se": 191}, "rms_displacement_along_one_axis_at_298_K_Å": null, "rms_displacement_along_one_axis_at_0_K_Å": null, "rms_displacement_by_axis_at_298_K_Å": null}, "structure": {"cell": {"a": 3.357, "c": 26.837}, "sites": [["W", "1a", 0, 0, 0], ["W", "2h", "1/3", "2/3", 0.2573], ["Mo", "1b", 0, 0, 0.5], ["Te", "2h", "1/3", "2/3", 0.0698], ["Se", "2g", 0, 0, 0.196], ["Se", "2g", 0, 0, 0.3186], ["Se", "2h", "1/3", "2/3", 0.4389]], "relaxed_in": "r²SCAN+rVV10", "starting_structure": "a calculated one from the Alexandria database"}, "ground_state": {"method": "r²SCAN+rVV10", "program": "dft", "energy_above_hull_meV_per_atom": 45, "magnetic_order": "none"}, "notes_on_the_results": {"notes": ["The zone's boundary is listed only where a wave doubles the cell. The softest mode there has 47% of its kinetic energy on W, 32% on Te and 21% on Se, and moves the atoms mostly perpendicular to c.", "The spectrum has no gap wider than 6 cm⁻¹.", "A mode at Γ or on the zone's boundary is too soft, beside the calculation's noise, to be sure of its frequency or that it's real, so the displacements are unsettled and may be far off, and the sums at 50 to 200 K are less sure than the rest.", "The remaining notes are on the crystal's structure and ground state.", "Another structure of this formula, one from the Materials Project in space group P-6m2 too but with its atoms arranged differently, lies 20 meV per atom below the crystal."]}, "run_times": {"this_property": ["r²SCAN+rVV10 single point (12 atoms, 288 k-points): 44 s on 4 vCPUs (Intel Xeon).", "r²SCAN+rVV10 single point, 44 runs: from 20 s (12 atoms, 288 k-points) to 3.2 min (24 atoms, 144 k-points) on 16 vCPUs, summing to 67 min.", "r²SCAN DFPT permittivity and Born charges with their ground state (12 atoms, 242 k-points, further k-points of its own for the field's response): 2.5 min on 16 vCPUs (Intel Xeon).", "phonopy, phonon spectrum and thermal properties from given force constants (12 atoms): 7 s on 4 vCPUs (AMD EPYC).", "phonopy, phonon density of states from given force constants (12 atoms): 5 s on 4 vCPUs (AMD EPYC).", "phonopy, phonon dispersion from given force constants (12 atoms): 4 s on 4 vCPUs (AMD EPYC).", "Together these used 19 vCPU-hours."]}}